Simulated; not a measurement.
{"formula": "Hf3Se4", "space_group": "P6_3/m", "property": "electric field gradients and quadrupole couplings", "method": {"name": "r²SCAN", "program": "dft", "known_error": "In our tests on 74 crystals, 83 quadrupole couplings of various elements lay typically 10% from the measured ones, and within 25% four times in five, though small ones can be far off."}, "notes": ["The gradients are for atoms at rest. Vzz is the tensor's principal value of largest size. A coupling is the size of eQVzz/h, for the isotope's tabulated quadrupole moment Q (Stone, IAEA, INDC(NDS)-0833, 2021). A site's number counts its element's sites in the structure's order.", "Spin–orbit coupling is left out, which can move the gradients at and beside Hf. In our tests it moved some heavy elements' by next to nothing, and Bi's in Bi₂Se₃ by over half."], "caution": "Some of these results are doubtful; see the notes after them.", "structure": {"cell": {"a": 10.305, "c": 3.704}, "sites": [["Hf", "6h", 0.4882, 0.1289, 0.25], ["Se", "2c", "1/3", "2/3", 0.25], ["Se", "6h", 0.3494, 0.2978, 0.25]], "relaxed_in": "r²SCAN", "starting_structure": "a guess, made by putting other elements into another crystal's structure, and relaxing or resizing it with learned potentials"}, "values": {"sites": {"Hf": {"Vzz_1e21_V_per_m2": 9.14, "asymmetry": 0.67, "Vzz_axis": "along c", "isotope": "177Hf", "quadrupole_coupling_size_MHz": 745, "highest_NQR_line_MHz": 152}, "Se1": {"Vzz_1e21_V_per_m2": 5.39, "asymmetry": 0.0}, "Se2": {"Vzz_1e21_V_per_m2": -5.65, "asymmetry": 0.68}}}, "ground_state": {"method": "r²SCAN", "program": "dft", "energy_above_hull_meV_per_atom": 43, "magnetic_order": "none"}, "notes_on_the_results": {"notes": ["At Se1 and Se2, a coarser mesh of k-points may change the gradient by up to a quarter, or by 0.04 × 10²¹ V/m² where it is small.", "The remaining notes are on the crystal's structure and ground state.", "Learned potentials relaxed some other structures of this formula and put them higher, and DFT didn't calculate them, so one may still be lower."]}, "run_times": {"this_property": ["r²SCAN single point with electric field gradients, 2 runs (14 atoms): 17 s (325 k-points) and 22 s (833 k-points) on 16 vCPUs (AMD EPYC)."]}}